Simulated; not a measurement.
{"formula": "OsBeSi", "space_group": "I4mm", "property": "refractive index and optical absorption", "method": {"name": "r²SCAN by independent particles, moved to HSE06's gap, without excitons, local fields, phonons or spin–orbit coupling", "program": "dft", "known_error": "In our tests on 54 crystals with direct gaps over 1.2 eV, it missed the refractive index measured below the gap by 3% on average, while Abbe numbers were about a quarter too high, and absorption near the edge was often only half the measured."}, "notes": ["If p, d or f levels of Os form a band edge, spin–orbit coupling mixes them, which can brighten a weak or forbidden transition, though not one that parity forbids.", "The onsets share the error of HSE06's gap. In our tests on 13 compounds of Ru, Rh or Os without moments, to which it gave under 2.3 eV, HSE06's gap was always wider than the measured one, by 0.35 eV on average.", "Coordinates of k are in the reciprocal axes of the conventional cell.", "The remaining notes are on the crystal's structure and ground state.", "In an intermetallic compound, boride, carbide or silicide of a transition metal, the gap in r²SCAN can be too wide as well as too narrow."], "caution": "Some of these results are doubtful; see the notes after them.", "structure": {"cell": {"a": 2.988, "c": 7.591}, "sites": [["Os", "2a", 0, 0, 0], ["Be", "2a", 0, 0, 0.3363], ["Si", "2a", 0, 0, 0.6712]], "relaxed_in": "r²SCAN", "starting_structure": "a calculated one, made by putting other elements into a structure from the Materials Project or the Crystallography Open Database and relaxing it with the learned potential PET-OMat"}, "values": {"refractive_index_at_long_wavelengths": 3.66, "electronic_permittivity": 13.4, "refractive_index_at_589_nm": 4.0, "refractive_index_at_589_nm_by_polarisation": {"across c": 3.97, "along c": 4.06}, "birefringence_at_long_wavelengths": 0.106, "birefringence_at_589_nm": 0.09, "abbe_number": null, "onset_of_direct_absorption_at_1_per_μm_eV": 2.6, "onset_above_band_gap_eV": 1.43, "onset_of_direct_absorption_at_10_per_μm_eV": 2.84, "direct_absorption_at_589_nm_per_μm": 0, "efficiency_of_an_ideal_solar_cell_0.5_μm_thick_by_direct_absorption_percent": 4.2}, "ground_state": {"method": "r²SCAN", "program": "dft", "energy_above_hull_meV_per_atom": 7, "magnetic_order": "none"}, "notes_on_the_results": {"notes": ["Every transition is moved up by 0.65 eV, which makes the least direct gap 2.37 eV, as in HSE06. The band gap in HSE06 is 1.17 eV, and without phonons nothing is absorbed between the two.", "The transition across r²SCAN's least direct gap, at a point near k = (0.28, 0.28, 1), is weak: its Kane energy 2|p|²/m is 0.02 eV, as a mean over polarisations (0.03 across c and 0.00 along c). The first transition at that point whose mean Kane energy is 1 eV or more lies 1.55 eV higher.", "The polarisations' onsets lie close together: their spread, from where one reaches 1 per μm to where all do, is 0.07 eV.", "Up to 9 eV, the mean ε₂, smoothed by 0.1 eV, has peaks of 20 at 4.7 eV, 21 at 5.9 eV and 16 at 8.0 eV.", "The mean index rises by 0.3826 from 656 to 486 nm, for an Abbe number of 7.8, which doesn't count, since the crystal absorbs at or near those wavelengths.", "Sunlight (AM1.5G) offers 41.6 mA/cm² above the band gap of 1.17 eV, of which a film 500 nm thick on a mirror, with no reflection at its front, absorbs 5.6 by direct transitions. With only the radiative loss of a perfect absorber with that gap, a film's efficiency would be 4.2%. With so indirect a gap a real film also absorbs with a phonon's help, as silicon does, and could be far more efficient.", "Spin–orbit coupling, which is left out, narrows the least direct gap by 0.19 eV, and may move the onsets by as much.", "The remaining notes are on the crystal's structure and ground state.", "The crystal lies 7 meV per atom above another structure of this formula, one from our own calculations in space group Fdd2."]}, "run_times": {"this_property": ["HSE06 single point with band energies (3 atoms, 512 k-points, bands at 7 k-points): 6 s on 16 vCPUs (AMD EPYC).", "r²SCAN single point with independent-particle optics (3 atoms, 864 k-points, 25 bands, k·p interpolation between the k-points): 19 s on 4 vCPUs (Intel Xeon).", "r²SCAN single point with independent-particle optics (3 atoms, 864 k-points, 1 k-point for the optics, 10 empty bands): 8 s on 4 vCPUs (Intel Xeon).", "Together these used 3.4 vCPU-minutes."]}}